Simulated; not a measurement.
{"formula": "C14H20CaO2", "space_group": "Fdd2", "property": "relaxed structure and formation energy", "method": {"name": "r²SCAN+rVV10", "program": "dft", "known_error": "On molecular and organic crystals with hydrogen in our tests, none with a Hubbard U, it put 14 formation energies 0.1 eV per atom below their measured enthalpies, and made volumes 5% too small, on average. Its competing phases and elements may have used any of our builds. Put on one zero, their energies agreed within 0.13 meV per atom in nine of ten, but about one magnetic run in fifty ended in another state."}, "notes": ["The hull is built from a list of measured and predicted phases of these elements, in the same method. Most of those were relaxed by a learned potential and then loosely by DFT, which in a few left the potential's cell as it was.", "The formation energy leaves out zero-point energy, which matters with so much hydrogen.", "The cohesive energy is relative to free atoms, and not to free molecules.", "An organic compound can lie far above the hull and still keep, since its bonds change only over high barriers.", "The groups are judged by their atoms' distances, and leave out bonds to metals.", "A label such as H1 counts that element's sites, in the structure's order.", "The formation energy is relative to fcc Ca, H₂ molecules, graphite and O₂ molecules.", "Our list of phases has no other structure of this formula, so none was compared.", "In a crystal of molecules, the gap in r²SCAN+rVV10 was typically 35 to 45% narrower than by G₀W₀ in our tests."], "values": {"formation_energy_eV_per_atom": -0.216, "energy_above_hull_meV_per_atom": 217, "cohesive_energy_eV_per_atom": 4.61, "band_gap_eV": 4.19, "gap_is_direct": false, "least_direct_gap_eV": 4.21, "density_g_per_cm3": 1.32, "volume_Å3_per_atom": 8.83, "magnetic_order": "none", "covalent_groups_of_non_metals_per_formula_unit": {"C5H5": 2, "C4H10O2": 1}, "dimensions_of_bonding": 0, "is_polar": true, "nearest_neighbours_Å": {"H–C": 1.08, "C–O": 1.43, "Ca–O": 2.42}, "neighbours": {"Ca": "2 O at 2.42 Å (69° apart) and 10 C (6 at 2.67 and 4 at 2.68 Å) [2 more C at 3.28 Å]", "H1, H2, H3, H4, H5, H6, H7, H8, H9 and H10": "1 C at 1.08 to 1.10 Å", "C1": "2 H at 1.10 Å (108° apart), 1 O at 1.43 Å and 1 C at 1.50 Å (O–C–C 109°)", "C2, C3, C4, C5 and C7": "1 H at 1.08 Å, 2 C at 1.41 to 1.42 Å (C–C–C 108°) and 1 Ca at 2.67 to 2.68 Å", "C6": "3 H (2 at 1.09 and 1 at 1.10 Å) and 1 O at 1.43 Å", "O": "2 C at 1.43 Å (111° apart) and 1 Ca at 2.42 Å"}, "lowest_mixture_of_other_formulas": [{"formula": "CH4", "space_group": "I-43m", "share_of_atoms": 0.608, "formation_energy_eV_per_atom": -0.258, "structure_is_from": "the Materials Project"}, {"formula": "C", "share_of_atoms": 0.257}, {"formula": "Ca(OH)2", "space_group": "P-3m1", "share_of_atoms": 0.135, "formation_energy_eV_per_atom": -2.052, "structure_is_from": "the Materials Project"}], "energy_above_that_mixture_meV_per_atom": 217}, "structure": {"cell": {"a": 13.443, "b": 21.622, "c": 8.993}, "sites": [["Ca", "8a", 0, 0, 0.0067], ["H", "16b", 0.0112, 0.2666, 0.1728], ["H", "16b", 0.0635, 0.3166, 0.437], ["H", "16b", 0.0368, 0.0528, 0.5545], ["H", "16b", 0.0666, 0.3392, 0.0051], ["H", "16b", 0.0854, 0.3757, 0.6792], ["H", "16b", 0.0744, 0.1497, 0.1684], ["H", "16b", 0.0882, 0.1428, 0.7039], ["H", "16b", 0.1149, 0.499, 0.1481], ["H", "16b", 0.0903, 0.4796, 0.8426], ["H", "16b", 0.1119, 0.1271, 0.8959], ["C", "16b", 0.0425, 0.0226, 0.6521], ["C", "16b", 0.0509, 0.2438, 0.2617], ["C", "16b", 0.0787, 0.27, 0.3999], ["C", "16b", 0.0837, 0.1819, 0.2593], ["C", "16b", 0.1182, 0.4193, 0.6459], ["C", "16b", 0.1098, 0.1074, 0.7843], ["C", "16b", 0.1214, 0.4738, 0.7326], ["O", "16b", 0.0374, 0.0589, 0.7848]], "relaxed_in": "r²SCAN+rVV10", "before_relaxation": {"source": "a measured one from the Crystallography Open Database", "space_group": "Fdd2", "cell": {"a": 13.536, "b": 22.616, "c": 9.193}, "sites": [["Ca", "8a", 0, 0, 0], ["H", "16b", 0.0082, 0.2382, 0.175], ["H", "16b", 0.0402, 0.2998, 0.3993], ["H", "16b", 0.0408, 0.047, 0.566], ["H", "16b", 0.0711, 0.3324, 0.0134], ["H", "16b", 0.084, 0.3877, 0.7002], ["H", "16b", 0.0881, 0.1402, 0.2109], ["H", "16b", 0.0992, 0.1295, 0.7078], ["H", "16b", 0.1059, 0.4979, 0.148], ["H", "16b", 0.1112, 0.4858, 0.8244], ["H", "16b", 0.1155, 0.1195, 0.8785], ["C", "16b", 0.0436, 0.0207, 0.6521], ["C", "16b", 0.0559, 0.2282, 0.2544], ["C", "16b", 0.0733, 0.2615, 0.3748], ["C", "16b", 0.0988, 0.1755, 0.2743], ["C", "16b", 0.1097, 0.4242, 0.6518], ["C", "16b", 0.1143, 0.1001, 0.7831], ["C", "16b", 0.1234, 0.4772, 0.7193], ["O", "16b", 0.0401, 0.055, 0.7824]]}}, "measured": ["Measured at 183 K: a = 13.536 Å, b = 22.616 Å and c = 9.193 Å (Organometallics, 2007; COD 4072775). The relaxed volume is 7.1% smaller. In the measured cell, the relaxed fractional coordinates put the farthest atom 0.64 Å from its measured place."], "notes_on_the_results": {"notes": ["DFT reaches this structure both by itself and after a learned potential has taken the relaxation's first steps. No distortion of lower symmetry was looked for, except any that an order of spins or orbitals brings, so the crystal may be unstable against one.", "Its volume ends 7% smaller than in the measured structure from which it began. The calculation leaves out thermal and zero-point expansion.", "The strongest bonds, judged by their lengths, form separate CaH₂₀C₁₄O₂ groups, and the shortest contact between those is H–H at 2.22 Å. Between atoms other than H it is C–C at 3.55 Å.", "No moments survive from a start with parallel spins.", "The band gap is indirect, from a point near k = (0.78, 0, 0) to Γ. The least direct gap lies at Γ. Here k is in the reciprocal axes of the conventional cell."]}, "run_times": {"relaxation_and_ground_state": ["The learned potential PET-MAD, first guess at the structure, which DFT may not use (74 atoms): 42 s on 4 vCPUs (AMD EPYC).", "r²SCAN+rVV10 single point, 2 runs (74 atoms, 15 k-points, spin-polarised): 18 to 31 s each on 16 vCPUs (AMD EPYC).", "r²SCAN+rVV10 relaxation, 4 runs (74 atoms): from 21 s (63 k-points, 2 steps) to 38 s (15 k-points, 12 steps) on 16 vCPUs (AMD EPYC), summing to 1.9 min.", "r²SCAN+rVV10 single point with band energies, 2 runs (74 atoms, 16 k-points): 19 s (bands at 16 k-points) and 33 s (bands at 41 k-points) on 16 vCPUs (AMD EPYC).", "Together these used 60 vCPU-minutes."]}}